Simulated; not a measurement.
{"formula": "CaMg(TeO3)2", "space_group": "C2/c", "property": "relaxed structure and formation energy", "method": {"name": "r²SCAN", "program": "our DFT code", "known_error": "On oxides and halides in our tests, it missed measured formation enthalpies by 0.07 eV per atom and volumes by 1% on average. Its competing phases and elements may have used any of our builds. Put on one zero, their energies agreed within 0.13 meV per atom in nine of ten, but about one magnetic run in fifty ended in another state."}, "notes": ["A learned potential took the relaxation's first steps, and DFT finished it. No distortion of lower symmetry was looked for, except any that an order of spins or orbitals brings, so the crystal may be unstable against one.", "The values with spin–orbit coupling rest on a further run, with no atom moved. All the others leave it out. In our tests on six compounds, our DFT code and VASP differed by 0.01 eV per atom on average in the coupling's effect on the formation energy.", "The hull is built from a list of measured and predicted phases of these elements, in the same method. Most of those were relaxed by a learned potential and then loosely by DFT, which in a few left the potential's cell as it was.", "A label such as O1 counts that element's sites, in the structure's order.", "The formation energy is relative to fcc Ca, hcp Mg, trigonal Te and O₂ molecules.", "Our list of phases has no other structure of this formula, so none was compared.", "The gap in r²SCAN is typically 20 to 30% too narrow, by our tests."], "structure": {"cell": {"a": 10.195, "b": 10.323, "c": 7.005, "beta": 116.17}, "sites": [["Ca", "4e", 0, 0.0597, 0.25], ["Mg", "4e", 0, 0.7418, 0.25], ["Te", "8f", 0.1951, 0.3622, 0.2709], ["O", "8f", 0.099, 0.1207, 0.6469], ["O", "8f", 0.1288, 0.367, 0.9789], ["O", "8f", 0.1912, 0.1829, 0.301]], "relaxed_in": "r²SCAN", "before_relaxation": {"source": "a calculated one from the Alexandria database", "space_group": "C2/c", "cell": {"a": 10.405, "b": 10.434, "c": 7.052, "beta": 116.04}, "sites": [["Ca", "4e", 0, 0.061, 0.25], ["Mg", "4e", 0, 0.7419, 0.25], ["Te", "8f", 0.1969, 0.3623, 0.2729], ["O", "8f", 0.0992, 0.1205, 0.6499], ["O", "8f", 0.1261, 0.3684, 0.9786], ["O", "8f", 0.1897, 0.1827, 0.3016]]}}, "values": {"formation_energy_eV_per_atom": -1.928, "energy_above_hull_meV_per_atom": 95, "cohesive_energy_eV_per_atom": 4.47, "band_gap_eV": 3.54, "gap_is_direct": false, "least_direct_gap_eV": 3.69, "density_g_per_cm3": 4.17, "volume_Å3_per_atom": 16.54, "magnetic_order": "none", "formation_energy_with_spin_orbit_eV_per_atom": -1.917, "band_gap_with_spin_orbit_eV": 3.53, "least_direct_gap_with_spin_orbit_eV": 3.68, "dimensions_of_bonding": 3, "is_polar": false, "nearest_neighbours_Å": {"Te–O": 1.85, "Mg–O": 1.92, "Ca–O": 2.22}, "neighbours": {"Ca": "6 O (2 at 2.22, 2 at 2.38 and 2 at 2.58 Å)", "Mg": "4 O (2 at 1.92 and 2 at 2.05 Å) [MgO₄ tetrahedron, angles 92 to 116°]", "Te": "3 O (1 at 1.85, 1 at 1.86 and 1 at 1.92 Å) [TeO₃ trigonal pyramid]", "O1": "1 Te at 1.92 Å, 1 Mg at 2.05 Å and 2 Ca at 2.38 and 2.58 Å", "O2": "1 Te at 1.85 Å and 1 Mg at 1.92 Å", "O3": "1 Te at 1.86 Å and 1 Ca at 2.22 Å"}, "shortest_distances_of_other_pairs_Å": {"Ca–Mg": 3.28, "Ca–Ca": 3.71}, "lowest_mixture_of_other_formulas": [{"formula": "CaTeO3", "space_group": "P4_3", "share_of_atoms": 0.5, "formation_energy_eV_per_atom": -2.134}, {"formula": "Mg2Te3O8", "space_group": "C2/c", "share_of_atoms": 0.325, "formation_energy_eV_per_atom": -1.742, "structure_is_from": "the Materials Project"}, {"formula": "Mg3TeO6", "space_group": "R-3", "share_of_atoms": 0.167, "formation_energy_eV_per_atom": -2.336, "structure_is_from": "the Materials Project"}, {"formula": "Te", "share_of_atoms": 0.008}], "energy_above_that_mixture_meV_per_atom": 95}, "notes_on_the_results": {"notes": ["Through its 6 O, Ca shares edges with 2 Ca and 1 Mg, and corners with 2 Mg and 6 Te. Through its 4 O, Mg shares an edge with 1 Ca, and corners with 2 Ca and 4 Te. Through its 3 O, Te shares corners with 3 Ca and 2 Mg.", "No moments survive from a start with parallel spins.", "The band gap is indirect, from Γ to the zone-boundary point k = (0, 1, 0). The least direct gap lies at a point near k = (0.91, 0, −0.32). Here k is in the reciprocal axes of the conventional cell."]}, "run_times": {"relaxation_and_ground_state": ["The learned potential PET-MAD, first guess at the structure, which DFT may not use (20 atoms): 12 s on 4 vCPUs (AMD EPYC).", "Our DFT code, r²SCAN single point, 2 runs (20 atoms): 11 s (24 k-points) and 38 s (36 k-points, spin-polarised) on 4 vCPUs (AMD EPYC).", "Our DFT code, r²SCAN single point (20 atoms, 120 k-points): 10 s on 16 vCPUs (Intel Xeon).", "Our DFT code, r²SCAN relaxation (20 atoms, 36 k-points, 7 steps): 9 s on 16 vCPUs (AMD EPYC).", "Our DFT code, r²SCAN single point with band energies, 3 runs (20 atoms, 36 k-points): from 6 s (bands at 22 k-points) to 14 s (bands at 72 k-points) on 16 vCPUs (AMD EPYC), summing to 28 s.", "Our DFT code, r²SCAN+SOC single point with band energies (20 atoms, 24 k-points, bands at 13 k-points): 14 s on 16 vCPUs (AMD EPYC).", "Together these used 20 vCPU-minutes."]}}